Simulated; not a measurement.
{"material": "amorphous Hf₅₃Zr₄₇ oxynitride with 13% N", "family": "amorphous high-κ oxides", "design": {"base": "Zr", "second": "Hf", "second_percent": 53, "third": null, "third_percent": 0, "fourth": null, "fourth_percent": 0, "nitrogen": 13}, "nominal_atomic_percent": {"Hf": 18.42, "N": 8.48, "O": 56.77, "Zr": 16.33}, "method": "One cell of this glass, which learned potentials quenched from the melt and DFT then relaxed. One cell's values scatter about the glass's. Springs kept the hot anions from pairing. So fast a quench leaves more disorder than a real glass has, and the composition may really crystallise or unmix. VASP then calculated the cells in r²SCAN+rVV10 at one k-point, without spin. A learned potential proposes how the ions follow a strain or a field, and directions in which it slides are pinned. That can leave one cell's modulus a fifth too high. The moduli are Voigt's averages, an upper bound. Neighbours are counted within 1.32 times the cation's usual distance to its three nearest anions, and their means are over the cations. The mean bond length averages each kind of bond's median. The formation energy is from the elements' crystals and molecules, with no correction. The electrons' responses are plain r²SCAN's. The spectrum is of independent electrons on a finer mesh, with the empty bands raised by HSE06's shift. Tauc's line is fitted where α is 30,000 to 200,000 per cm, and no gap is given where it ends well below the cells' lowest transitions. The index is at 633 nm, from ε∞ in a finite field, with that spectrum's dispersion.", "check_against_measurements": {"summary": "Against measurements on dense films and bulk glasses of oxides and oxynitrides, this method's mean error, and its root-mean-square error in a change, were: density 1% low and 5% (45 cases); Young's modulus 18% low and 21% (29 cases); index 1% high and 3% (34 cases); dielectric constant κ 3% low and 37% (76 cases); Tauc gap 13% low and 23% (31 cases, and 1 with no value). Over amorphous materials of all sorts, they were 1% high and 2% for 50 bond lengths, and 1% high and 13% for 53 coordination numbers. No formation energy or thermal conductivity was compared.", "properties": {"density": {"bar": "met", "least_change_taken_as_resolved": "12%"}, "Young's modulus": {"bar": "missed, with an error in a change of 21% (23% among films), against a bar of 11% and 64% for predicting no change", "least_change_taken_as_resolved": "26%"}, "refractive index": {"bar": "missed, with an error in a change of 4.1% among films, against a bar of 3.5% and 19% for predicting no change", "least_change_taken_as_resolved": "7%"}, "dielectric constant κ": {"bar": "missed, with an error in a change of 37% (45% among films), against a bar of 15% and 90% for predicting no change", "least_change_taken_as_resolved": "57%"}, "Tauc gap": {"bar": "missed, with an error in a change of 23%, against a bar of 9% and 39% for predicting no change", "least_change_taken_as_resolved": "26%"}, "mean bond length": {"bar": "missed, with an error in a change of 2.7% among films, against a bar of 2% and 22% for predicting no change", "least_change_taken_as_resolved": "4%"}, "mean coordination number": {"bar": "missed, with an error in a change of 13% (15% among films), against a bar of 10% and 69% for predicting no change", "least_change_taken_as_resolved": "17%"}}}, "known_limit": "In the comparison with measurements, five of nine films with much La or Zr had a calculated κ of 1.6 to 1.8 times the measured one, though two of LaLuO₃ had a third too little. So a rise in κ that comes from adding either may not be real.", "atoms_in_the_cell": {"Hf": 19, "N": 10, "O": 57, "Zr": 17}, "density_g_per_cm3": 7.649, "youngs_modulus_gpa": 116.175, "mean_coordination": 6.278, "mean_bond_length_angstrom": 2.128, "formation_energy_ev_per_atom": -3.358, "static_dielectric_constant": 22.917, "refractive_index": 2.26, "tauc_gap_ev": 3.924, "bulk_modulus_gpa": 105.255, "shear_modulus_gpa": 44.138, "electronic_dielectric_constant": 4.882, "hse06_gap_between_levels_at_gamma_ev": 3.57, "failures": [], "structure_from_the_learned_potential": {"cubic_cell_side_angstrom": 10.947, "positions_angstrom": {"Hf": [[1.07, 7.506, 0.879], [0.378, 1.946, 2.625], [8.93, 7.403, 2.023], [7.067, 9.292, 10.807], [3.319, 3.836, 1.396], [5.985, 4.866, 6.877], [6.892, 5.623, 10.899], [5.661, 9.615, 2.703], [5.693, 7.765, 5.315], [2.107, 8.649, 6.759], [2.649, 10.601, 4.059], [9.075, 1.87, 10.772], [10.701, 7.47, 8.531], [3.866, 3.493, 8.935], [10.204, 10.034, 10.938], [3.221, 1.298, 6.9], [1.211, 1.511, 9.691], [1.428, 4.904, 7.305], [9.859, 3.106, 5.355]], "N": [[7.854, 10.609, 7.23], [10.533, 8.793, 1.715], [8.309, 10.836, 0.177], [3.789, 7.566, 6.008], [1.564, 8.595, 4.671], [4.977, 3.894, 5.156], [1.591, 6.895, 7.83], [0.912, 0.089, 3.275], [6.757, 5.966, 5.082], [2.76, 3.272, 6.83]], "O": [[6.191, 0.592, 2.788], [10.325, 3.338, 1.313], [2.69, 10.486, 6.111], [6.062, 8.907, 9.114], [2.988, 8.123, 10.819], [7.806, 7.378, 0.214], [1.912, 4.177, 9.159], [10.608, 6.11, 1.15], [1.947, 3.209, 2.758], [5.634, 3.142, 8.001], [9.064, 6.936, 7.352], [5.053, 6.505, 10.223], [1.887, 2.806, 0.272], [10.466, 5.585, 9.348], [5.261, 5.227, 1.366], [7.61, 2.426, 1.112], [3.421, 1.517, 4.644], [0.142, 9.152, 7.336], [2.443, 7.549, 2.331], [5.251, 1.178, 6.478], [6.868, 3.397, 3.36], [5.771, 9.735, 4.722], [3.321, 1.462, 8.978], [10.306, 0.406, 9.309], [7.717, 8.368, 5.704], [3.439, 9.204, 8.394], [1.835, 10.733, 10.524], [1.148, 1.046, 7.647], [9.303, 4.745, 4.233], [4.229, 5.327, 7.962], [4.561, 2.568, 2.437], [8.038, 2.349, 9.081], [7.689, 5.691, 2.182], [8.48, 4.38, 10.819], [6.068, 7.132, 7.316], [1.843, 5.405, 5.275], [8.898, 8.857, 9.371], [3.745, 10.087, 2.532], [7.602, 8.864, 2.494], [10.433, 4.503, 6.864], [9.608, 7.476, 3.97], [0.381, 8.408, 10.165], [9.773, 10.387, 5.164], [10.782, 0.947, 0.741], [9.408, 1.845, 6.833], [7.391, 1.5, 5.209], [7.844, 3.902, 6.756], [4.658, 3.124, 10.811], [9.502, 2.247, 3.471], [10.55, 2.966, 9.653], [5.416, 8.555, 0.944], [0.734, 2.674, 4.844], [3.564, 5.125, 3.226], [4.936, 7.385, 3.374], [5.322, 0.016, 0.013], [7.162, 5.316, 8.87], [2.3, 5.544, 0.619]], "Zr": [[8.747, 6.347, 5.396], [8.914, 4.283, 8.636], [0.478, 4.479, 10.863], [7.778, 10.437, 5.224], [10.32, 0.125, 7.299], [5.732, 5.05, 3.511], [2.791, 6.92, 4.283], [7.144, 1.785, 7.295], [5.537, 2.01, 4.426], [2.746, 3.609, 4.706], [10.837, 9.317, 3.781], [5.778, 1.686, 1.059], [8.605, 3.856, 2.365], [4.133, 6.997, 1.197], [3.583, 9.976, 10.261], [4.403, 7.299, 8.491], [7.661, 8.582, 7.825]]}}, "structure_relaxed_by_dft": {"cubic_cell_side_angstrom": 10.918, "positions_angstrom": {"Hf": [[1.091, 7.472, 0.822], [0.348, 1.955, 2.679], [8.879, 7.329, 1.893], [7.104, 9.361, 10.898], [3.327, 3.781, 1.404], [5.965, 4.892, 6.921], [6.871, 5.481, 10.789], [5.599, 9.566, 2.686], [5.608, 7.761, 5.385], [2.103, 8.706, 6.695], [2.615, 10.588, 4.004], [9.129, 1.946, 10.74], [10.711, 7.498, 8.51], [3.858, 3.459, 8.962], [10.179, 10.045, 0.048], [3.204, 1.264, 6.879], [1.311, 1.352, 9.741], [1.427, 4.911, 7.352], [9.722, 3.079, 5.369]], "N": [[7.818, 10.585, 7.315], [10.5, 8.728, 1.691], [8.34, 0.042, 0.274], [3.67, 7.512, 5.913], [1.519, 8.621, 4.6], [4.92, 3.884, 5.149], [1.724, 6.956, 7.889], [0.842, 0.084, 3.261], [6.7, 5.97, 5.136], [2.628, 3.222, 6.83]], "O": [[6.24, 0.58, 2.846], [10.282, 3.295, 1.309], [2.92, 10.397, 5.998], [6.012, 9.022, 9.229], [3.002, 7.874, 10.551], [7.664, 7.264, 0.143], [2.036, 4.359, 9.212], [10.535, 6.117, 1.091], [1.955, 3.146, 2.742], [5.614, 3.136, 8.006], [9.001, 6.89, 7.424], [4.986, 6.278, 10.142], [1.954, 2.793, 0.2], [10.658, 5.564, 9.168], [5.282, 5.172, 1.393], [7.575, 2.694, 0.975], [3.37, 1.538, 4.639], [0.1, 9.045, 7.199], [2.493, 7.622, 2.233], [5.259, 1.162, 6.451], [6.852, 3.373, 3.388], [5.748, 9.685, 4.697], [3.351, 1.48, 8.937], [10.349, 0.346, 9.3], [7.624, 8.357, 5.819], [3.461, 9.177, 8.32], [2.117, 10.637, 10.583], [1.239, 0.788, 7.638], [9.259, 4.768, 4.266], [4.112, 5.22, 7.796], [4.576, 2.569, 2.474], [8.074, 2.408, 9.07], [7.681, 5.652, 2.172], [8.697, 4.536, 10.603], [5.845, 7.175, 7.397], [1.793, 5.412, 5.285], [8.831, 8.871, 9.48], [3.751, 10.202, 2.481], [7.5, 8.899, 2.124], [10.41, 4.491, 6.813], [9.366, 7.532, 3.894], [0.407, 8.458, 10.12], [9.67, 10.37, 5.171], [10.889, 0.956, 0.691], [9.454, 1.842, 6.908], [7.431, 1.554, 5.272], [7.834, 3.863, 6.707], [4.688, 3.097, 10.819], [9.409, 2.224, 3.478], [10.655, 2.915, 9.574], [5.185, 8.598, 0.845], [0.644, 2.682, 4.781], [3.524, 5.134, 3.191], [4.97, 7.394, 3.363], [5.46, 0.028, 0.111], [7.11, 5.265, 8.764], [2.245, 5.5, 0.704]], "Zr": [[8.683, 6.385, 5.417], [8.96, 4.307, 8.539], [0.484, 4.445, 10.789], [7.686, 10.425, 5.304], [10.273, 0.088, 7.302], [5.698, 5.036, 3.534], [2.731, 6.9, 4.214], [7.128, 1.8, 7.338], [5.513, 2.007, 4.46], [2.68, 3.604, 4.722], [10.73, 9.305, 3.755], [5.86, 1.707, 1.132], [8.594, 3.846, 2.442], [4.13, 6.886, 1.13], [3.836, 9.79, 10.237], [3.974, 7.108, 8.532], [7.518, 8.537, 7.945]]}}, "run_times": ["melt and quench on the learned potential PET-MAD-S 1.6, 6 runs (98 to 103 atoms): 3,964 to 7,772 s each on 4 vCPUs (AMD EPYC, Intel Xeon).", "r²SCAN+rVV10 relaxation in VASP, 6 runs (98 to 103 atoms): 253 to 868 s each on 16 vCPUs (AMD EPYC, Intel Xeon).", "r²SCAN response to a field in VASP, 4 runs (98 to 103 atoms): 1,109 to 1,360 s each on 16 vCPUs (AMD EPYC, Intel Xeon).", "r²SCAN+rVV10 force constants in VASP, 4 runs (98 to 103 atoms): 480 to 916 s each on 16 vCPUs (AMD EPYC, Intel Xeon).", "r²SCAN+rVV10 elastic constants in VASP, 6 runs (98 to 103 atoms): 768 to 1,756 s each on 16 vCPUs (AMD EPYC, Intel Xeon).", "HSE06 levels in VASP, 4 runs (98 to 103 atoms): 182 to 345 s each on 16 vCPUs (AMD EPYC, Intel Xeon).", "r²SCAN optical spectrum in VASP, 4 runs (98 to 103 atoms): 581 to 946 s each on 16 vCPUs (AMD EPYC)."]}